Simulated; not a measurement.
{"formula": "OsSi2", "space_group": "Cmce", "property": "elastic stiffness", "method": {"name": "r²SCAN, from the stresses under strains of about 1% with the atoms relaxed, at 0 K", "program": "dft", "known_error": "In our tests of r²SCAN on semiconductors and insulators without moments, the bulk modulus was typically 6% from the measured one (167 crystals), and the shear modulus 4%, mostly too high (57)."}, "notes": ["The constants are the independent ones, in Voigt's notation, with x along a and y in the plane of a and b.", "The first three moduli are a polycrystal's, as Hill's means of Reuss's and Voigt's bounds, and they give the sound speeds and the Debye temperature. The hydrostatic bulk modulus is a single crystal's, in the limit of zero pressure. The minimum conductivity is Cahill's estimate of what vibrations alone would carry in the same solid fully disordered, at high temperature, and isn't the crystal's.", "An elastically stable crystal can still have unstable vibrations.", "The values leave out spin–orbit coupling.", "The remaining notes are on the crystal's structure and ground state.", "In an intermetallic compound, boride, carbide or silicide of a transition metal, the gap in r²SCAN can be too wide as well as too narrow."], "values": {"bulk_modulus_GPa": 221, "shear_modulus_GPa": 135, "young_modulus_GPa": 336, "poisson_ratio": 0.25, "elastically_stable": true, "elastic_constants_GPa": {"C11": 339, "C12": 148, "C13": 124, "C22": 434, "C23": 137, "C33": 411, "C44": 125, "C55": 144, "C66": 152}, "density_g_per_cm3": 9.66, "hydrostatic_bulk_modulus_GPa": 219, "bulk_modulus_bounds_GPa": [219, 222], "shear_modulus_bounds_GPa": [134, 136], "universal_anisotropy_index": 0.08, "bulk_over_shear_modulus": 1.64, "young_moduli_along_x_y_z_GPa": [272, 351, 347], "linear_compressibilities_along_x_y_z_per_TPa": [1.9, 1.2, 1.46], "longitudinal_sound_speed_km_per_s": 6.44, "transverse_sound_speed_km_per_s": 3.74, "mean_sound_speed_km_per_s": 4.15, "debye_temperature_K": 511, "minimum_lattice_thermal_conductivity_W_per_m_K": 1.3}, "measured": ["Measured: density 9.66 g/cm³ (orthorhombic).", "Measured: density 9.66 g/cm³ (orthorhombic, X-ray density, X-ray diffraction)."], "structure": {"cell": {"a": 10.17, "b": 8.108, "c": 8.222}, "sites": [["Os", "8d", 0.2155, 0, 0], ["Os", "8f", 0, 0.189, 0.1828], ["Si", "16g", 0.127, 0.0519, 0.7247], ["Si", "16g", 0.1279, 0.2225, 0.4423]], "relaxed_in": "r²SCAN", "starting_structure": "a calculated one from the Materials Project"}, "ground_state": {"method": "r²SCAN", "program": "dft", "energy_above_hull_meV_per_atom": 0, "magnetic_order": "none"}, "run_times": {"this_property": ["r²SCAN relaxation in a fixed cell for the elastic constants, 6 runs (24 atoms, 60 k-points): from 31 s (4 steps) to 98 s (5 steps) on 4 vCPUs, summing to 5.8 min."]}}